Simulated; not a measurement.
{"formula": "Rb2NpF8", "space_group": "I4/mmm", "property": "orbital make-up of the electronic states", "method": {"name": "r²SCAN+U (U = 1 eV on Np), with Löwdin's projections of the states", "program": "dft", "known_error": "We haven't tested it with a U on an f shell, and without a U another choice of orbitals often changes a share by 10 to 60% of itself, and typically moves a centre by 0.1 eV, or by 0.3 for an early metal's d and 0.7 for a metal's p."}, "notes": ["The DFT code projects the states on free atoms' orbitals, made orthogonal by Löwdin's method, and our own script averages over energy, so counts and shares are approximate.", "A shell's centre is the mean energy of the middle 80% of its filled states, over all its element's atoms, and its marks are the means around their 10% and 90% points. Its count includes its share of the bonds, so a formally empty shell has one too.", "What a shell has below the lowest energy that is counted, as in the 2s bands of N, O and F, is left out, so its count can be short.", "Energies are from the valence-band top, and states are counted down to −12 eV, or −17 for Rb 4p. A shell may have gaps between its marks, so its centre is a mean and needn't be a level. Weight in a distant band can pull a mark far out, and the centre too.", "The U lowers the filled states of the shell that it acts on and raises the empty ones, so these figures depend on its size.", "In reality the 5f states of Np are much changed by spin–orbit coupling and by correlation, which are left out, so their figures are only a rough guide.", "The shares of the highest filled and the lowest empty state are means over any states that are degenerate with them. Those within 0.3 eV can differ, since a flatter band nearby can outweigh that state.", "The rest of the states lies in shells that aren't named, such as most elements' outer s, or in no orbital, as between the atoms. Most metals' empty p shells aren't projected on, so their neighbours' counts and shares take in part of that weight.", "The d shell of Np is wide enough to take in part of the neighbours' states, so its weight in the filled states can be too high.", "These states are calculated without spin–orbit coupling, which would split Rb 4p.", "The remaining notes are on the crystal's structure and ground state.", "The ground state's moments on neptunium are the spins alone, without the orbital moments that spin–orbit coupling brings. The real moments on neptunium, and their order, may be quite different, or they may vanish.", "With spin–orbit coupling a gap in r²SCAN+U is usually too narrow, so it needn't be nearer the real one than the gap without.", "r²SCAN+U can choose the wrong magnetic order, or give one to a crystal that really has none."], "caution": "The crystal's structure or ground state is in some doubt; see the notes after the results.", "structure": {"cell": {"a": 6.646, "c": 10.94}, "sites": [["Rb", "4d", 0, 0.5, 0.25], ["Np", "2a", 0, 0, 0], ["F", "16m", 0.184, 0.184, 0.1115]], "relaxed_in": "r²SCAN+U (U = 1 eV on Np)", "starting_structure": "a calculated one, made by putting other elements into a structure from the Materials Project or the Crystallography Open Database and relaxing it with the learned potential PET-OMat"}, "values": {"filled_shells": {"Rb 4p": {"electrons_per_atom": 6.0, "centre_eV": -7.18, "lower_mark_eV": -7.2, "upper_mark_eV": -6.8}, "Np 6d": {"electrons_per_atom": 1.3, "centre_eV": -3.64, "lower_mark_eV": -3.8, "upper_mark_eV": -3.5}, "Np 5f": {"electrons_per_atom": 3.2, "centre_eV": -2.11, "lower_mark_eV": -3.3, "upper_mark_eV": 0.0}, "F 2p": {"electrons_per_atom": 5.4, "centre_eV": -2.23, "lower_mark_eV": -3.7, "upper_mark_eV": -1.0}}, "shares_within_0.3_eV_of_the_valence_band_top_percent": {"Np 5f": 71, "F 2p": 27, "the rest": 2}, "shares_within_0.3_eV_of_the_conduction_band_bottom_percent": {"Np 5f": 80, "F 2p": 18, "the rest": 2}, "shares_of_the_highest_filled_state_percent": {"Np 5f": 70, "F 2p": 28, "the rest": 2}, "shares_of_the_lowest_empty_state_percent": {"Np 5f": 75, "F 2p": 21, "the rest": 4}, "other_spins_edge_below_the_valence_band_top_eV": 0.82, "other_spins_edge_above_the_conduction_band_bottom_eV": 0.84, "top_and_bottom_have_opposite_spins": false}, "ground_state": {"method": "r²SCAN+U", "program": "dft", "energy_above_hull_meV_per_atom": 0, "magnetic_order": "ferromagnetic", "kind_of_order_is_decided_in_this_method": false}, "notes_on_the_results": {"notes": ["The highest energy at which Rb 4p holds most of the states is −7.09 eV, and the next band begins 3.10 eV above that.", "The remaining notes are on the crystal's structure and ground state.", "The magnetic order is undecided, since the lowest states are too close to rank with confidence.", "The gap depends on the order: in r²SCAN+U and on the same k-points, another state, with opposed spins and no net moment, has a gap that is 0.09 eV wider.", "The electrons with a U may settle in several states, and this is the lowest that a search found in this cell."]}, "run_times": {"this_property": ["r²SCAN+U single point with density of states (11 atoms, 5×5×5 k-mesh, 10×10×10 k-mesh for the density of states, spin-polarised): 41 s on 16 vCPUs (Intel Xeon)."]}}